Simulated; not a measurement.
{"material": "amorphous SiO₂/largely crystalline HfO₂ with an oxide layer of 50% Bi and 50% La", "family": "dipole layers between amorphous silica and largely crystalline hafnia", "design": {"dopant": "La", "codopant": "Bi", "share": 50}, "added_cations_1e14_per_cm2": {"Bi": 3.63, "La": 3.63}, "method": "Learned potentials made this structure. NEP89 quenched the two films, and PET-MAD relaxed them, and then, with every mass set to 25 u, melted the middle of the stack at 5000 K, held it at 3200 K for 4.5 ps, cooled it to 1400 K in 9 ps and then to 100 K, and relaxed it. r²SCAN at 500 eV (PAW, Γ point, dipole correction) then relaxed it for up to 12 steps, towards 0.12 eV/Å. Atoms tagged 0 stayed where the potentials put them, and those tagged 2 moved as one body. The undoped stacks' and crystalline oxides' values were calculated beforehand in the DFT code, with the same PAW files. A threshold shift is the vacuum step of a blank, which is the same stack with a layer of HfO₂, less this stack's.", "check_against_measurements": "This method missed its check: for six elements, differences between mean shifts were 0.32 V off, where 0.25 was allowed and predicting no change gives 0.44. That supports a large change's direction, and not its size. The other quantities are unchecked. No measured shift was compared for Bi.", "limits": "There is no silicon channel, gate metal or fixed charge, and the layer was put at the interface by hand. The potentials have no explicit long-range electrostatics. PET-MAD's energies favour large dipoles more than r²SCAN's do, so it probably exaggerates differences between layers. The slab's free faces can set its gap. The melt's height is fixed by an assumed volume for each oxide, which the added thickness mostly repeats.", "note": "This is one small glass. Its step scatters from glass to glass by 0.6 to 1.2 V, depending on the layer, so only the mean of many is a prediction. A state's shares are as the DFT code divides it among the atoms, and another division would give other shares.", "zero_of_the_shifts": "The blank only adds HfO₂ to HfO₂, which should shift nothing, yet its vacuum step lies 0.26 ± 0.05 V from that of the stack with no layer, for an unknown cause. So the zero of these shifts is unsure by about that much, and those from the blank were mostly more negative than the measured ones.", "threshold_shift_of_all_cells_V": {"mean": -0.727, "standard_error": 0.077, "cells": 128, "mean_from_the_stack_with_no_layer": -0.463}, "r2SCAN": {"vacuum_step_hafnia_less_silica_eV": -1.32, "slab_gap_eV": 3.516, "highest_filled_state_shares": {"O": 0.86, "Si": 0.0, "Hf": 0.02, "La": 0.02, "Bi": 0.09}, "lowest_empty_state_shares": {"O": 0.42, "Si": 0.01, "Hf": 0.07, "La": 0.12, "Bi": 0.37}, "threshold_shift_V": -0.36, "largest_force_left_eV_per_angstrom": 0.115, "dopants": {"Bi": {"effective_coordination_number": 3.46, "oxygen_bond_angstrom": 2.175, "share_of_its_oxygens_on_Si": 0.57, "share_of_its_oxygens_on_Hf": 0.5}, "La": {"effective_coordination_number": 5.3, "oxygen_bond_angstrom": 2.425, "share_of_its_oxygens_on_Si": 0.43, "share_of_its_oxygens_on_Hf": 0.74}}, "Si_O_Si_bridges": 39, "oxygens_on_one_Si": 18, "O_O_bonds": 0}, "structure_from_the_learned_potentials": {"cell_angstrom": [10.5, 10.5, 30.0], "elements": "O O Si O O Si O Si Si O O O Si O O O O O O O O O O Si O O O O O Si Si O Si Si O O O O Si O O O O Si Si O Si Si Si O O Si Si O Si O O O Si O O O Si O Si O O Si O O O Si O O Hf O O O Hf O Hf O O O O O O Hf O O Hf O O O O O Hf O Hf O Hf O Hf O Hf Hf O Hf Hf Hf O Hf O O Hf O O Hf O Hf O Hf O O O O O O O O Hf Hf O Hf O O O O Hf O Hf O O O O O La O O O O O La O O Bi La Bi Bi O O O La Bi", "tags": "10111001000001111011110001100110010111100010001010000010110100100001101012122121121112211211112112221122221222212121212211221221111211122221121211111111111111111111", "positions_angstrom": [[7.123, 7.969, 11.825], [4.267, 9.809, 9.003], [1.892, 1.451, 11.668], [0.521, 4.847, 11.847], [0.26, 1.254, 11.426], [1.011, 0.326, 6.956], [6.202, 9.382, 7.083], [1.157, 10.156, 17.247], [4.406, 6.244, 7.425], [1.91, 1.123, 5.854], [3.037, 5.492, 7.815], [6.726, 3.792, 5.395], [10.164, 8.204, 6.843], [1.169, 6.644, 10.095], [0.521, 9.69, 18.734], [2.508, 0.569, 12.861], [8.569, 4.182, 11.386], [7.624, 4.59, 7.813], [2.563, 8.66, 10.532], [6.167, 7.296, 14.487], [2.331, 3.029, 11.848], [2.61, 0.858, 10.348], [8.337, 10.475, 8.073], [10.288, 6.881, 9.385], [7.386, 8.302, 9.122], [4.604, 2.249, 15.752], [8.894, 9.754, 11.046], [5.408, 3.419, 7.677], [9.9, 5.67, 8.379], [2.038, 7.289, 11.306], [6.548, 8.399, 15.655], [10.489, 1.35, 7.661], [3.357, 1.663, 6.381], [1.941, 4.461, 11.149], [8.288, 2.269, 6.742], [1.882, 4.058, 9.572], [8.982, 5.901, 13.28], [4.083, 4.275, 17.293], [8.115, 8.376, 10.609], [9.252, 4.658, 5.891], [2.946, 2.609, 7.662], [0.332, 9.541, 6.23], [2.895, 5.808, 11.523], [2.288, 4.052, 7.99], [7.985, 3.82, 6.423], [8.599, 2.178, 9.377], [7.932, 2.877, 10.661], [4.647, 9.438, 7.462], [2.758, 9.975, 9.555], [0.233, 6.815, 6.208], [1.908, 10.267, 8.18], [6.268, 4.406, 8.666], [8.918, 1.454, 7.98], [4.84, 5.424, 6.059], [9.643, 4.509, 12.595], [10.433, 8.205, 8.457], [1.61, 1.792, 15.079], [6.543, 3.621, 10.083], [7.622, 9.087, 7.737], [9.193, 7.155, 10.539], [4.16, 0.255, 6.609], [5.475, 5.844, 8.633], [9.346, 0.576, 11.947], [4.175, 7.852, 7.215], [10.364, 5.351, 6.846], [8.543, 8.26, 6.684], [1.026, 4.237, 6.989], [5.12, 3.794, 16.111], [6.625, 3.744, 16.661], [4.233, 2.712, 5.465], [8.082, 1.656, 11.747], [5.255, 3.833, 6.08], [2.094, 5.485, 15.844], [6.626, 0.741, 24.545], [9.537, 0.841, 19.123], [6.629, 4.241, 24.554], [1.375, 0.739, 24.545], [0.374, 2.408, 18.891], [2.67, 9.482, 24.176], [5.672, 9.727, 15.605], [6.728, 6.081, 20.522], [9.396, 2.489, 22.786], [8.161, 2.222, 18.589], [0.335, 5.684, 18.516], [5.516, 2.336, 19.023], [9.068, 7.741, 24.597], [6.674, 5.988, 22.593], [4.343, 4.096, 19.291], [8.02, 0.758, 20.632], [6.671, 9.491, 22.588], [1.246, 5.884, 20.338], [0.171, 0.695, 20.892], [2.716, 4.429, 20.44], [2.61, 6.749, 18.988], [6.675, 2.498, 22.591], [10.17, 6.816, 16.145], [4.039, 0.636, 19.395], [1.423, 5.985, 22.593], [2.673, 2.485, 24.179], [6.627, 7.742, 24.546], [6.816, 9.538, 20.366], [2.652, 0.787, 20.812], [7.922, 9.488, 24.171], [4.143, 9.484, 22.786], [0.009, 0.739, 23.071], [7.923, 2.487, 24.175], [8.127, 9.923, 18.492], [7.923, 5.988, 24.178], [2.672, 5.983, 24.18], [0.008, 7.738, 23.072], [3.816, 7.735, 24.603], [7.006, 2.563, 20.38], [3.821, 4.234, 24.605], [3.048, 2.468, 19.023], [5.257, 7.736, 23.075], [3.199, 9.182, 19.526], [4.145, 5.986, 22.792], [9.922, 1.818, 14.954], [1.375, 7.735, 24.548], [0.012, 4.238, 23.076], [5.495, 9.687, 18.774], [1.515, 9.535, 20.534], [9.068, 0.736, 24.596], [9.394, 9.489, 22.78], [5.53, 4.158, 20.976], [3.816, 0.73, 24.598], [1.425, 2.495, 22.592], [3.676, 7.46, 16.749], [0.239, 4.209, 20.986], [5.429, 0.633, 20.939], [4.45, 7.768, 18.579], [5.262, 4.238, 23.079], [5.47, 7.846, 20.906], [1.551, 2.596, 20.49], [10.394, 0.591, 16.81], [4.148, 2.488, 22.792], [1.421, 9.486, 22.589], [9.071, 4.236, 24.599], [5.257, 0.736, 23.073], [0.549, 7.745, 20.912], [1.439, 6.801, 17.146], [1.378, 4.238, 24.553], [7.832, 7.674, 19.986], [9.396, 5.988, 22.789], [1.384, 7.678, 12.719], [5.329, 5.964, 19.066], [10.16, 8.119, 14.282], [6.447, 7.671, 17.175], [1.289, 8.819, 16.318], [2.589, 0.417, 17.431], [8.168, 8.695, 15.611], [7.826, 4.456, 19.955], [8.781, 4.279, 17.645], [10.211, 3.368, 16.279], [4.902, 4.796, 14.845], [3.686, 6.489, 14.82], [6.63, 1.053, 16.845], [6.884, 6.166, 12.822], [8.571, 7.98, 17.76], [8.094, 1.599, 15.447], [9.653, 0.156, 13.49], [9.771, 3.267, 13.57], [1.868, 3.074, 16.935], [3.29, 0.599, 14.804]]}, "structure_after_r2SCAN": {"cell_angstrom": [10.5, 10.5, 30.0], "elements": "O O Si O O Si O Si Si O O O Si O O O O O O O O O O Si O O O O O Si Si O Si Si O O O O Si O O O O Si Si O Si Si Si O O Si Si O Si O O O Si O O O Si O Si O O Si O O O Si O O Hf O O O Hf O Hf O O O O O O Hf O O Hf O O O O O Hf O Hf O Hf O Hf O Hf Hf O Hf Hf Hf O Hf O O Hf O O Hf O Hf O Hf O O O O O O O O Hf Hf O Hf O O O O Hf O Hf O O O O O La O O O O O La O O Bi La Bi Bi O O O La Bi", "tags": "10111001000001111011110001100110010111100010001010000010110100100001101012122121121112211211112112221122221222212121212211221221111211122221121211111111111111111111", "positions_angstrom": [[7.117, 7.96, 11.812], [4.267, 9.809, 9.003], [1.816, 1.469, 11.616], [0.458, 4.915, 11.809], [0.191, 1.262, 11.341], [1.011, 0.326, 6.956], [6.202, 9.382, 7.083], [0.821, 10.21, 17.024], [4.406, 6.244, 7.425], [1.91, 1.123, 5.854], [3.037, 5.492, 7.815], [6.726, 3.792, 5.395], [10.164, 8.204, 6.843], [1.19, 6.659, 10.055], [0.196, 9.682, 18.482], [2.402, 0.539, 12.777], [8.532, 4.213, 11.264], [7.624, 4.59, 7.813], [2.554, 8.689, 10.538], [5.888, 7.296, 14.295], [2.234, 3.046, 11.854], [2.584, 0.908, 10.305], [8.337, 10.475, 8.073], [10.288, 6.881, 9.385], [7.386, 8.302, 9.122], [4.285, 2.276, 15.569], [8.864, 9.754, 10.98], [5.408, 3.419, 7.677], [9.9, 5.67, 8.379], [2.011, 7.313, 11.288], [6.249, 8.438, 15.434], [10.489, 1.35, 7.661], [3.357, 1.663, 6.381], [1.887, 4.482, 11.146], [8.288, 2.269, 6.742], [1.875, 4.07, 9.57], [8.831, 5.873, 13.221], [3.792, 4.357, 17.028], [8.103, 8.365, 10.596], [9.252, 4.658, 5.891], [2.946, 2.609, 7.662], [0.332, 9.541, 6.23], [2.858, 5.822, 11.541], [2.288, 4.052, 7.99], [7.985, 3.82, 6.423], [8.599, 2.178, 9.377], [7.884, 2.878, 10.625], [4.647, 9.438, 7.462], [2.757, 10.001, 9.557], [0.233, 6.815, 6.208], [1.908, 10.267, 8.18], [6.268, 4.406, 8.666], [8.918, 1.454, 7.98], [4.84, 5.424, 6.059], [9.556, 4.543, 12.503], [10.433, 8.205, 8.457], [1.321, 1.73, 14.933], [6.486, 3.595, 10.067], [7.622, 9.087, 7.737], [9.202, 7.16, 10.543], [4.16, 0.255, 6.609], [5.475, 5.844, 8.633], [9.279, 0.592, 11.853], [4.175, 7.852, 7.215], [10.364, 5.351, 6.846], [8.543, 8.26, 6.684], [1.026, 4.237, 6.989], [4.816, 3.837, 15.846], [6.328, 3.813, 16.375], [4.233, 2.712, 5.465], [8.001, 1.653, 11.699], [5.255, 3.833, 6.08], [1.776, 5.554, 15.594], [6.313, 0.8, 24.284], [9.229, 0.896, 18.872], [6.316, 4.299, 24.294], [1.062, 0.798, 24.284], [0.072, 2.449, 18.644], [2.358, 9.54, 23.915], [5.385, 9.77, 15.344], [6.411, 6.149, 20.271], [9.084, 2.548, 22.525], [7.854, 2.276, 18.336], [0.075, 5.708, 18.252], [5.214, 2.409, 18.757], [8.755, 7.8, 24.336], [6.362, 6.046, 22.332], [4.042, 4.168, 19.033], [7.702, 0.82, 20.38], [6.358, 9.55, 22.327], [0.945, 5.939, 20.082], [-0.148, 0.729, 20.632], [2.413, 4.49, 20.184], [2.326, 6.809, 18.758], [6.362, 2.556, 22.33], [9.886, 6.94, 15.982], [3.715, 0.701, 19.149], [1.11, 6.044, 22.332], [2.36, 2.544, 23.918], [6.314, 7.801, 24.285], [6.495, 9.61, 20.114], [2.332, 0.848, 20.558], [7.61, 9.546, 23.91], [3.83, 9.542, 22.525], [-0.304, 0.798, 22.81], [7.611, 2.546, 23.914], [7.822, 9.965, 18.236], [7.61, 6.046, 23.917], [2.359, 6.041, 23.92], [-0.305, 7.796, 22.811], [3.504, 7.794, 24.342], [6.689, 2.623, 20.12], [3.508, 4.292, 24.344], [2.751, 2.542, 18.781], [4.944, 7.794, 22.814], [2.886, 9.245, 19.279], [3.833, 6.044, 22.531], [9.655, 1.83, 14.803], [1.062, 7.793, 24.287], [-0.301, 4.297, 22.815], [5.183, 9.776, 18.513], [1.201, 9.587, 20.282], [8.755, 0.794, 24.336], [9.082, 9.548, 22.519], [5.222, 4.222, 20.716], [3.503, 0.788, 24.338], [1.113, 2.554, 22.331], [3.343, 7.543, 16.506], [-0.067, 4.267, 20.727], [5.116, 0.705, 20.686], [4.15, 7.836, 18.332], [4.949, 4.296, 22.818], [5.141, 7.906, 20.637], [1.245, 2.664, 20.231], [10.026, 0.622, 16.633], [3.835, 2.546, 22.531], [1.108, 9.545, 22.328], [8.758, 4.295, 24.338], [4.944, 0.794, 22.812], [0.241, 7.799, 20.656], [1.179, 6.878, 16.917], [1.066, 4.296, 24.293], [7.52, 7.749, 19.775], [9.083, 6.047, 22.528], [1.329, 7.691, 12.687], [5.022, 6.026, 18.812], [9.909, 8.182, 14.086], [6.107, 7.736, 16.953], [1.013, 8.927, 16.039], [2.239, 0.486, 17.256], [7.867, 8.72, 15.401], [7.511, 4.528, 19.693], [8.499, 4.357, 17.418], [9.921, 3.398, 16.082], [4.575, 4.79, 14.547], [3.378, 6.526, 14.553], [6.349, 1.128, 16.603], [6.726, 6.135, 12.729], [8.248, 8.015, 17.539], [7.784, 1.642, 15.148], [9.534, 0.145, 13.391], [9.672, 3.254, 13.404], [1.602, 3.139, 16.696], [3.031, 0.52, 14.757]]}, "run_times": ["melt and quench of 2 cells with the learned potential PET-MAD, 64 runs (164 atoms): 2,328 to 7,603 s each on 4 vCPUs (AMD EPYC, Intel Xeon).", "r²SCAN relaxation, 128 runs (164 atoms): 131 to 1,027 s each on 16 vCPUs (AMD EPYC, Intel Xeon).", "HSE06 single point, 4 runs (164 atoms): 417 to 1,067 s each on 16 vCPUs (AMD EPYC, Intel Xeon)."]}